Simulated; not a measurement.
{"formula": "La3CS2", "space_group": "C2/c", "property": "relaxed structure and formation energy", "method": {"name": "r²SCAN", "program": "dft", "known_error": "On compounds other than oxides and halides in our tests, it missed measured formation enthalpies by 0.06 eV per atom and volumes by 1.6% on average. Its competing phases and elements may have used any of our builds. Put on one zero, their energies agreed within 0.13 meV per atom in nine of ten, but about one magnetic run in fifty ended in another state."}, "notes": ["A learned potential took the relaxation's first steps, and DFT finished it. No distortion of lower symmetry was looked for, except any that an order of spins or orbitals brings, so the crystal may be unstable against one.", "The hull is built from a list of measured and predicted phases of these elements, in the same method. Most of those were relaxed by a learned potential and then loosely by DFT, which in a few left the potential's cell as it was.", "The states at the Fermi level are averaged over about 0.1 eV.", "A label such as La1 counts that element's sites, in the structure's order."], "values": {"formation_energy_eV_per_atom": -1.706, "energy_above_hull_meV_per_atom": 31, "cohesive_energy_eV_per_atom": 5.93, "band_gap_eV": 0.0, "states_at_fermi_level_per_eV_per_atom": 0.32, "unenhanced_sommerfeld_coefficient_mJ_per_K2_per_mol_of_atoms": 0.75, "density_g_per_cm3": 5.59, "volume_Å3_per_atom": 24.38, "magnetic_order": "none", "dimensions_of_bonding": 3, "is_polar": false, "nearest_neighbours_Å": {"La–C": 2.58, "La–S": 2.93}, "neighbours": {"La1": "2 C at 2.58 and 3.28 Å, 4 S at 2.93 Å and 10 La at 3.89 to 4.09 Å [LaC₂S₄ octahedron, uneven bonds, angles 86 to 94°]", "La2": "2 C at 2.71 Å, 4 S (2 at 2.95 and 2 at 3.03 Å) and 7 La at 3.63 to 4.09 Å [LaC₂S₄ octahedron, angles 83 to 99°]", "C": "6 La (1 at 2.58, 4 at 2.71 and 1 at 3.28 Å)", "S": "6 La (2 at 2.93, 2 at 2.95 and 2 at 3.03 Å)"}, "lowest_mixture_of_other_formulas": [{"formula": "La6CS5", "space_group": "C2/m", "share_of_atoms": 0.714, "formation_energy_eV_per_atom": -2.09, "structure_is_from": "Alexandria"}, {"formula": "La2C2S", "space_group": "C2/m", "share_of_atoms": 0.179, "formation_energy_eV_per_atom": -1.233, "structure_is_from": "our own calculations"}, {"formula": "La2C", "space_group": "R-3m", "share_of_atoms": 0.107, "formation_energy_eV_per_atom": -0.223, "structure_is_by_analogy": true}], "energy_above_that_mixture_meV_per_atom": 31}, "structure": {"cell": {"a": 13.085, "b": 5.862, "c": 8.012, "beta": 107.78}, "sites": [["La", "4e", 0, 0.0225, 0.25], ["La", "8f", 0.1456, 0.4995, 0.5729], ["C", "4e", 0, 0.4627, 0.25], ["S", "8f", 0.1716, 0.0005, 0.0858]], "relaxed_in": "r²SCAN", "before_relaxation": {"source": "a calculated one from the Alexandria database", "space_group": "C2/c", "cell": {"a": 13.05, "b": 5.855, "c": 8.006, "beta": 107.84}, "sites": [["La", "4e", 0, 0.0216, 0.25], ["La", "8f", 0.1459, 0.4996, 0.5732], ["C", "4e", 0, 0.4622, 0.25], ["S", "8f", 0.1716, 0, 0.0859]]}}, "notes_on_the_results": {"notes": ["Through its 2 C and 4 S, each La shares edges with 12 La, and corners with 6 La (La–C/S–La 167 to 180°).", "The formation energy is relative to double hcp La, graphite and orthorhombic S₈.", "Another structure of this formula, one from Alexandria in space group Fddd, lies 23 meV per atom below the crystal. That structure has a formation energy of −1.729 eV per atom and 24.2 Å³ per atom, and is listed with 24 atoms in its primitive cell. On its own mesh of k-points, that structure's gap is zero in r²SCAN.", "No lower state came from starting with parallel spins."]}, "run_times": {"relaxation_and_ground_state": ["The learned potential PET-MAD, first guess at the structure, which DFT may not use (12 atoms): 19 s on 4 vCPUs (AMD EPYC).", "r²SCAN single point, 2 runs (12 atoms): 13 s (120 k-points, light settings) and 18 s (36 k-points, spin-polarised) on 4 vCPUs (AMD EPYC).", "r²SCAN single point, 3 runs (12 atoms): from 10 s (120 k-points, spin-polarised, light settings) to 16 s (288 k-points) on 16 vCPUs, summing to 36 s.", "r²SCAN relaxation (12 atoms, 162 k-points, 5 steps): 20 s on 16 vCPUs (AMD EPYC).", "r²SCAN single point with band energies (12 atoms, 192 k-points, bands at 237 k-points): 58 s on 16 vCPUs (Intel Xeon).", "Together these used 34 vCPU-minutes."]}}